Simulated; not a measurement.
{"formula": "DyAl3Cl12", "space_group": "P3_112", "property": "dielectric response", "method": {"name": "r²SCAN perturbation theory for the field, and r²SCAN+rVV10 finite displacements for the vibrations, at 0 K", "program": "our DFT code", "known_error": "In our tests against measurements, in r²SCAN, electronic permittivities of main-group and closed-shell compounds were typically 4% too high (65 crystals), and static ones under 20 were 4% off (85, mostly measured at room temperature), but no tested crystal had 4f in the core without being an oxide."}, "notes": ["The indices and the reflectance, at normal incidence, hold well below the gap and above the vibrations, and the polarisability is by Clausius and Mossotti's relation. A single permittivity is a mean over directions, and the single index and the reflectance follow from the mean electronic permittivity. The principal indices are listed lowest first, and the birefringence is their spread.", "Tensors have x along a and y in the plane of a and b, and a Born tensor is that of the atom at its site's listed position, with a row for each direction of the field. An element's sites are numbered in the structure's order.", "The listed frequencies are harmonic, at Γ and transverse, with each degenerate set given once. Stability away from Γ wasn't calculated.", "The static permittivity is for a cell that keeps its shape, so it leaves out any part from a piezoelectric strain.", "The remaining notes are on the crystal's structure and ground state.", "Dy is calculated as trivalent, with its 4f electrons held in the core, so their moment and levels are left out. Its PAW file is pslibrary's, regenerated with an added f projector that was set by agreement with VASP.", "The gap in r²SCAN+rVV10 is usually too narrow, but the 4f levels that are left out, above all Pr's and Tb's, can really lie inside a wide gap, and make the real one narrower still."], "caution": "Some of these results are doubtful; see the notes after them.", "values": {"static_permittivity": 3.96, "electronic_permittivity": 2.49, "ionic_permittivity": 1.47, "refractive_index": 1.58, "principal_refractive_indices": [1.566, 1.583, 1.583], "birefringence": 0.017, "reflectance_below_the_gap": 0.05, "electronic_polarisability_Å3_per_formula_unit": 37.3, "static_permittivity_tensor": [[3.96, 0, 0], [0, 3.96, 0], [0, 0, 3.98]], "electronic_permittivity_tensor": [[2.51, 0, 0], [0, 2.51, 0], [0, 0, 2.45]], "born_charges_e": [{"site": "Dy", "mean": 3.25, "tensor": [[3.3, -0.06, 0.18], [-0.06, 3.23, 0.31], [0.23, 0.4, 3.22]]}, {"site": "Al1", "mean": 2.29, "tensor": [[1.99, 0.34, -0.35], [0.34, 2.38, -0.61], [-0.39, -0.67, 2.5]]}, {"site": "Al2", "mean": 2.34, "tensor": [[2.27, -0.13, 0.05], [-0.13, 2.78, 0.29], [0.09, 0.3, 1.97]]}, {"site": "Cl1", "mean": -0.83, "tensor": [[-0.83, 0.27, 0.08], [0.3, -0.79, -0.41], [0.14, -0.45, -0.87]]}, {"site": "Cl2", "mean": -0.9, "tensor": [[-0.99, 0.48, 0.09], [0.48, -0.8, -0.21], [0.08, -0.2, -0.92]]}, {"site": "Cl3", "mean": -0.83, "tensor": [[-1.1, 0.32, -0.06], [0.44, -0.82, 0.06], [-0.04, 0.03, -0.58]]}, {"site": "Cl4", "mean": -0.91, "tensor": [[-1.05, 0.44, -0.02], [0.46, -0.84, -0.2], [0, -0.15, -0.84]]}, {"site": "Cl5", "mean": -0.84, "tensor": [[-0.58, 0.17, 0.4], [0.13, -0.91, -0.24], [0.42, -0.23, -1.03]]}, {"site": "Cl6", "mean": -0.8, "tensor": [[-0.64, 0.23, -0.12], [0.15, -1.16, 0.29], [-0.08, 0.33, -0.6]]}], "infrared_active_frequencies_cm-1": [14, 25, 29, 30, 35, 37, 38, 43, 48, 53, 54, 56, 63, 63, 74, 76, 84, 84, 89, 93, 101, 102, 102, 106, 120, 122, 123, 127, 127, 129, 131, 135, 136, 142, 149, 162, 165, 170, 171, 171, 175, 183, 193, 194, 201, 203, 218, 219, 222, 228, 228, 233, 249, 342, 344, 347, 357, 398, 406, 420, 474, 482, 491, 492, 500, 513, 528, 545, 575, 578, 582], "permittivity_that_each_adds": [0.02, 0.05, 0.02, 0.02, 0.03, 0.01, 0.0, 0.05, 0.01, 0.01, 0.0, 0.0, 0.01, 0.0, 0.1, 0.0, 0.0, 0.0, 0.0, 0.06, 0.15, 0.01, 0.0, 0.01, 0.0, 0.01, 0.02, 0.0, 0.0, 0.02, 0.06, 0.01, 0.01, 0.02, 0.07, 0.0, 0.04, 0.0, 0.01, 0.01, 0.0, 0.0, 0.0, 0.03, 0.01, 0.0, 0.03, 0.06, 0.07, 0.0, 0.0, 0.1, 0.01, 0.0, 0.01, 0.0, 0.0, 0.0, 0.05, 0.01, 0.02, 0.01, 0.01, 0.07, 0.04, 0.01, 0.03, 0.01, 0.01, 0.05, 0.0], "other_optical_frequencies_cm-1": [36, 40, 49, 64, 74, 92, 102, 106, 119, 137, 144, 173, 177, 187, 204, 209, 249, 349, 360, 403, 488, 509, 585], "highest_polar_longitudinal_frequency_cm-1": 590}, "structure": {"cell": {"a": 10.331, "c": 15.305}, "sites": [["Dy", "3a", 0.1689, 0.8311, "1/3"], ["Al", "3b", 0.9286, 0.0714, "5/6"], ["Al", "6c", 0.0305, 0.4434, 0.2653], ["Cl", "6c", 0.0092, 0.1754, 0.5147], ["Cl", "6c", 0.0208, 0.4775, 0.6087], ["Cl", "6c", 0.1589, 0.3401, 0.2846], ["Cl", "6c", 0.1616, 0.5028, 0.8041], ["Cl", "6c", 0.2796, 0.1297, 0.3849], ["Cl", "6c", 0.5007, 0.1808, 0.8753]], "relaxed_in": "r²SCAN+rVV10", "starting_structure": "a measured one from the Crystallography Open Database"}, "ground_state": {"method": "r²SCAN+rVV10", "program": "our DFT code", "energy_above_hull_meV_per_atom": 39, "magnetic_order_without_4f_moments": "none"}, "notes_on_the_results": {"notes": ["Of the 1.47 that the ions add to the mean permittivity, 0.15 comes from the vibration at 101 cm⁻¹ (kinetic energy 75% Cl, 15% Dy and 10% Al). The lowest vibration that adds 0.1 or more is at 74 cm⁻¹ (59% Cl, 30% Dy and 11% Al), and adds 0.10. The polar vibrations' mean frequency, weighted by what each adds and taken over inverse squares, is 91 cm⁻¹. That leaves out those under 29 cm⁻¹, which together add only 0.06.", "The lowest optical vibration's kinetic energy is 76% Cl, 13% Al and 11% Dy, and the highest one's 68% Al and 32% Cl.", "The lowest frequency is too near zero to tell whether the crystal would distort, since for such a vibration a real one under 20 cm⁻¹ can't be told from an imaginary one.", "The remaining notes are on the crystal's structure and ground state.", "Its volume ends 5% smaller than in the measured structure from which it began. The calculation leaves out thermal and zero-point expansion."]}, "run_times": {"this_property": ["Our DFT code, r²SCAN+rVV10 finite-difference Γ-point phonons with their ground state (48 atoms, 12 k-points): 61 min on 16 vCPUs (AMD EPYC).", "Our DFT code, r²SCAN DFPT permittivity and Born charges with their ground state (48 atoms, 12 k-points): 9.8 min on 16 vCPUs (Intel Xeon).", "Together these used 19 vCPU-hours."]}}